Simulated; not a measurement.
{"step": "CH3NC(CH3)NCH2* → CH3NC(CH3)NCH* + H*", "face": "CsCl-type RuSi(110)", "about": "Part of a network of reactions for the thermal atomic layer deposition of RuSi on itself. The slab was cut from the crystal at rev-vdW-DF2's lattice (a = 2.931 Å), and is 6.3 Å thick, with its lowest 50% of atoms held and Ru and Si outermost. In rev-vdW-DF2 it had the lowest surface energy of 8 endings of 5 low-index faces that aren't polar, each in its smallest cell, at chemical potentials midway between those of the film's equilibria with its two neighbouring solids. In rev-vdW-DF2's tests of this slab with Cl, CO and an adatom, a finer k-mesh than the energies' moved an energy of adsorption by up to 0.03 eV (1.5%), a wider cell (where the site was the same) by 0.02 eV (1.1%), and more held layers by 0.04 eV (2.2%), where the percentages are of those energies' mean size. The film is taken to be this form of the crystal, though it may grow in another, or be amorphous.", "method": "Plane-wave PAW DFT in our DFT code. rev-vdW-DF2 made the structures and vibrations, from starts that learned potentials proposed, and r²SCAN+rVV10, optB88-vdW and RPBE are single points on those structures. optB88-vdW is close kin to rev-vdW-DF2, so their agreement shows little, and RPBE has no dispersion, so it binds large fragments too weakly. A star marks what is adsorbed. Each fragment is alone in its cell on a clean face, where a film that grows is crowded and rough. Energies are electronic, with no zero-point energy unless they say so. The slab is Ru32Si32, with its lowest 32 atoms held, in a cell of 0.97 nm² by 25 Å, with a dipole correction. Its k-mesh is 2×2 shifted for structures and 3×3 for energies, which are extrapolated from a Gaussian smearing of 0.2 eV. Each energy had a search for lower electronic states. rev-vdW-DF2's also tested for a magnet, and the other methods have spin only where it found one. Wavenumbers are with the slab held still, so by the reduced mass the stretch of a bond to one of its atoms is too low, by up to about half where that atom is much the lighter. Reactants and products are each at their lowest found, and apart, from runs that aren't among those timed here. Free molecules and solids were relaxed in rev-vdW-DF2 too, in cells and meshes of their own, and each method has one cutoff for them and the slab. Atoms count as bonded within 1.22 times the sum of their covalent radii plus 0.1 Å, and hollows of different stacking aren't told apart.", "search": "The learned potential PET-MAD began 18 scans and 40 guesses with the bonds half made, and refined the lowest, which it also tried at 24 other places. Another learned potential climbed from 32 copies of the lowest tops. DFT tried 3 of the lowest paths, and a lower one may exist. Moves between sites and conformers are taken to be faster than the step. One calculator jumped between all these structures, which is the likely cause of any warning on its trajectory's energy.", "known_errors": ["Against 15 barriers of small molecules on Ru, Rh, Ir and NiAl, derived from measurements (three are those of functionals that match molecular beams, one of them RPBE), the mean absolute error was 0.41 eV (46% of the mean size) in rev-vdW-DF2, 0.50 (55%) in r²SCAN+rVV10, 0.35 (39%) in optB88-vdW and 0.16 (18%) in RPBE. On average rev-vdW-DF2 put the 7 from the gas 0.56 eV (77%) too low, the 5 splittings on the surface 0.29 eV (31%) too low and the 3 recombinations 0.28 eV (22%) too high. In rev-vdW-DF2, 29 differences between them of over 0.2 eV (0.87 on average) were 58% off, and 86% had the right sign. So rev-vdW-DF2 missed our pass mark (0.2 eV and 25%, with differences under 50% off and 85% right in sign). RPBE met it. Trends between faces are barely tested. No measured case had a halogen, a precursor or a large ligand, or was on Mo or a silicide.", "A random 162 steps were searched again on PET-MAD alone, about three times as hard and from another seed. In rev-vdW-DF2 its top was over 0.1 eV lower (about 14% of a typical barrier) in 24, and that much higher in 11. Only 10 of the lower ones were converged saddles that lead to the products, and those were at most 0.5 eV lower.", "As a test of the program alone, VASP made r²SCAN+rVV10 single points on the same structures for 1099 steps of smaller fragments without spin. Its barriers differed from our DFT code's by a mean 0.004 eV (0.6% of their mean size), and by at most 0.03."], "outcome": "The top is a saddle that was converged on DFT's forces, with a negative curvature along its mode. DFT relaxations from its two sides gave the structures before and after it. Those could stop at 0.05 eV/Å, so either may be a shelf and no true minimum.", "top_above_the_reactants_eV": {"rev-vdW-DF2": 0.76, "r²SCAN+rVV10": 0.68, "optB88-vdW": 0.94, "RPBE": 1.01, "range": "0.33 eV, 39% of their mean size (0.26 eV without RPBE)"}, "top_above_the_free_molecule_eV": {"rev-vdW-DF2": -1.64, "r²SCAN+rVV10": -1.79, "optB88-vdW": -1.51, "RPBE": 0.01, "range": "1.80 eV, 145% of their mean size (0.28 eV without RPBE)", "signs": "too near zero to tell"}, "reaction_energy_eV": {"rev-vdW-DF2": 0.46, "r²SCAN+rVV10": 0.39, "optB88-vdW": 0.63, "RPBE": 0.71, "range": "0.32 eV, 58% of their mean size (0.24 eV without RPBE)", "signs": "agree"}, "rates": {"about": "By transition-state theory, at kT/h over the highest in free energy of the top and the two sides, with no tunnelling, diffusion or count of equivalent paths. Where two fragments meet, a constant is per site, and is to be multiplied by both coverages. The adsorbate's atoms vibrate harmonically on a rigid slab, with imaginary modes and those under 50 cm⁻¹ raised to that, which understates the entropy of what is loosely bound.", "°C": [200, 300, 400], "forward": {"rev-vdW-DF2_zero_point_change_to_the_top_eV": -0.14, "rev-vdW-DF2_prefactor_over_the_top_at_300_°C_per_s": "7.9e+12", "log10_rate_constant_per_s": {"rev-vdW-DF2": [6.3, 7.5, 8.3], "r²SCAN+rVV10": [7.1, 8.2, 8.9], "optB88-vdW": [4.3, 5.9, 7.0], "RPBE": [3.6, 5.3, 6.5], "range": [3.5, 2.9, 2.4], "range_without_RPBE": [2.8, 2.3, 1.9]}}, "backward": {"rev-vdW-DF2_zero_point_change_to_the_top_eV": 0.01, "rev-vdW-DF2_prefactor_over_the_top_at_300_°C_per_s": "2.7e+12", "log10_rate_constant_per_s": {"rev-vdW-DF2": [9.1, 9.7, 10.1], "r²SCAN+rVV10": [9.2, 9.8, 10.2], "optB88-vdW": [9.0, 9.6, 10.0], "RPBE": [9.2, 9.7, 10.1], "range": [0.2, 0.2, 0.2], "range_without_RPBE": [0.2, 0.2, 0.2]}}, "from_the_gas": {"about": "Of an ideal gas that is trapped at every collision, and then either leaves or takes this step, on 15 sites a nm².", "collisions_per_site_and_s_at_10_Pa": [8800.0, 8000.0, 7400.0], "log10_chance_per_collision": {"rev-vdW-DF2": [0.0, 0.0, 0.0], "r²SCAN+rVV10": [0.0, 0.0, 0.0], "optB88-vdW": [0.0, 0.0, 0.0], "RPBE": [-6.1, -6.1, -6.1], "range": [6.1, 6.1, 6.1], "range_without_RPBE": [0.0, 0.0, 0.0]}}}, "in_rev-vdW-DF2": {"apart": {"CH3NC(CH3)NCH2*": "C to 1 Ru; N to 1 Ru; N to 1 Si", "CH3NC(CH3)NCH*": "C to 2 Ru; N to 1 Si; N to 1 Ru", "H*": "H to 1 Ru"}, "along_the_path": {"before": {"eV_against_the_top_on_the_structures_mesh": -0.5, "parting_C1–H2_Å": 1.1, "bonded": "C to 1 Ru; N to 1 Si; N to 1 Ru"}, "top": {"eV_against_the_top_on_the_structures_mesh": 0.0, "parting_C1–H2_Å": 1.61, "bonded": "C to 2 Ru; H to 1 Ru; N to 1 Si; N to 1 Ru"}, "after": {"eV_against_the_top_on_the_structures_mesh": -0.18, "parting_C1–H2_Å": 2.31, "bonded": "C to 2 Ru; H to 1 Ru; N to 1 Si; N to 1 Ru"}}, "at_the_top": {"bonds_to_the_slab_Å": {"C1–Ru(s)": [2.17, 2.17], "H2–Ru(s)": [1.66], "N4–Si(s)": [1.81], "N10–Ru(s)": [2.17]}, "own_bonds_Å": {"C1–N4": 1.41, "N4–C5": 1.36, "C5–C6": 1.5, "C5–N10": 1.32, "N10–C11": 1.46}, "bader_charge_e": -0.92, "bader_charges_e": {"C1": 0.12, "N4": -1.44, "C5": 1.01, "C6": 0.03, "N10": -1.09, "C11": 0.33}, "work_function_eV": {"clean": 5.14, "with_it": 3.73}, "d_band_centre_of_the_bonded_atoms_when_clean_eV": -1.33, "largest_move_of_a_slab_atom_Å": 0.3, "wavenumbers_cm-1": "684i 60 98 115 139 155 221 245 304 322 339 390 492 536 564 570 666 830 914 974 1005 1037 1086 1121 1186 1225 1339 1353 1382 1416 1427 1436 1457 1519 1843 2911 2954 2978 2997 3015 3020 3051", "structure_Å": "C1 0.00 0.00 1.54; H2 -1.18 -1.08 1.68; H3 -0.33 0.48 2.47; N4 1.24 -0.67 1.60; C5 2.24 -0.55 2.52; C6 1.89 -0.13 3.92; H7 0.81 -0.18 4.07; H8 2.36 -0.80 4.66; H9 2.23 0.89 4.12; N10 3.47 -0.76 2.08; C11 4.60 -0.67 3.00; H12 4.29 -0.56 4.05; H13 5.22 -1.57 2.90; H14 5.22 0.19 2.72; Ru(s) 0.40 1.39 -0.08; Ru(s) -1.25 -0.93 0.02; Si(s) 1.55 -1.21 -0.10; Ru(s) 3.98 -1.06 -0.01"}}, "notes": ["No barrier was sought between the gas and its adsorbed state."], "run_times": ["a search for a fragment's poses with the learned potential PET-MAD (78 atoms): 1,087 s on 16 vCPUs (Intel Xeon).", "a search for a step's saddles with the learned potential PET-MAD (78 atoms): 569 s on 16 vCPUs (AMD EPYC).", "rev-vdW-DF2 search for a saddle and its ends in our DFT code, with the learned potential PET-MAD choosing the steps (78 atoms): 763 s on 16 vCPUs (AMD EPYC).", "rev-vdW-DF2 relaxation of a slab in our DFT code (64 atoms): 22 s on 16 vCPUs (AMD EPYC).", "rev-vdW-DF2 single point on a slab in our DFT code, with a search for lower electronic states, 3 runs (64 to 78 atoms): 13 to 200 s each on 16 vCPUs (AMD EPYC).", "r²SCAN+rVV10 single point on a slab in our DFT code, with a search for lower electronic states, 2 runs (64 to 78 atoms): 79 to 87 s each on 16 vCPUs (AMD EPYC).", "optB88-vdW single point on a slab in our DFT code, with a search for lower electronic states, 2 runs (64 to 78 atoms): 22 to 32 s each on 16 vCPUs (AMD EPYC).", "RPBE single point on a slab in our DFT code, with a search for lower electronic states, 2 runs (64 to 78 atoms): 19 to 26 s each on 16 vCPUs (AMD EPYC).", "searches for saddles and their ends with a learned potential, and not DFT (78 atoms): 28 s on one shared H100.", "rev-vdW-DF2 force constants of an adsorbate by finite differences in our DFT code, 3 runs (78 atoms): 255 to 722 s each on 16 vCPUs (AMD EPYC, Intel Xeon)."]}